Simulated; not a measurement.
{"formula": "Nb6CoAl", "space_group": "Pm-3", "property": "orbital make-up of the electronic states", "method": {"name": "r²SCAN, with Löwdin's projections of the states", "program": "our DFT code", "known_error": "In our tests on 61 crystals, our DFT code and VASP agreed within 0.05 eV on a centre and 1 point on a share nine times in ten, but another choice of orbitals often changes a share by 10 to 60% of itself, and typically moves a centre by 0.1 eV, or by 0.3 for an early metal's d and 0.7 for a metal's p."}, "notes": ["Our DFT code projects the states on free atoms' orbitals, made orthogonal by Löwdin's method, and our own script averages over energy, so counts and shares are approximate.", "A shell's centre is the mean energy of the middle 80% of its filled states, over all its element's atoms, and its marks are the means around their 10% and 90% points. Its count includes its share of the bonds, so a formally empty shell has one too.", "Energies are from the Fermi level, and states are counted down to −12 eV, or −17 for Nb 4d and Al 3p. A shell may have gaps between its marks, so its centre is a mean and needn't be a level. Weight in a distant band can pull a mark far out, and the centre too.", "Densities of states are of both spins, and are converged to about 5%, except beside narrow peaks and in dips. Those at the Fermi level are averaged over about 0.1 eV, so beside a steep edge they take in its tail.", "The rest of the states lies in shells that aren't named, such as most elements' outer s, or in no orbital, as between the atoms. Most metals' empty p shells aren't projected on, so their neighbours' counts and shares take in part of that weight.", "The remaining notes are on the crystal's structure and ground state.", "r²SCAN puts the magnetic metals Cr, Fe and Co too low in energy beside many of their compounds, so one that has been made can seem unstable, most of all where that element is among its competing phases.", "r²SCAN can give a metal moments that are too large, or that the real one lacks, and can choose the wrong order."], "structure": {"cell": {"a": 5.124}, "sites": [["Nb", "6f", 0.2441, 0, 0.5], ["Co", "1a", 0, 0, 0], ["Al", "1b", 0.5, 0.5, 0.5]], "relaxed_in": "r²SCAN", "starting_structure": "a calculated one from the Alexandria database"}, "values": {"filled_shells": {"Nb 4d": {"electrons_per_atom": 4.3, "centre_eV": -2.05, "lower_mark_eV": -3.9, "upper_mark_eV": -0.5}, "Co 3d": {"electrons_per_atom": 7.7, "centre_eV": -2.21, "lower_mark_eV": -3.5, "upper_mark_eV": -0.8}, "Al 3p": {"electrons_per_atom": 2.2, "centre_eV": -2.69, "lower_mark_eV": -4.4, "upper_mark_eV": -0.9}}, "states_at_the_fermi_level_per_eV_per_atom": 1.0, "mean_states_per_eV_per_atom_in_ranges_from_the_fermi_level": {"−1.5 to 0 eV": 1.09, "−0.3 to 0 eV": 0.91, "0 to 0.3 eV": 0.97, "0 to 1.5 eV": 0.81}, "shares_at_the_fermi_level_percent": {"Nb 4d": 80, "Co 3d": 7, "Al 3p": 3, "the rest": 10}, "states_at_the_fermi_level_per_eV_per_atom_of_its_element": {"Nb 4d": 1.06, "Co 3d": 0.59, "Al 3p": 0.22}}, "ground_state": {"method": "r²SCAN", "program": "our DFT code", "energy_above_hull_meV_per_atom": 58, "magnetic_order": "ferromagnetic"}, "notes_on_the_results": {"notes": ["Within 1.5 eV of the Fermi level the density of states, per eV and atom and averaged over about 0.1 eV, is highest (1.68) at −1.05 eV. Within 1.5 eV of the Fermi level it is lowest (0.44) at +1.40 eV."]}, "run_times": {"this_property": ["Our DFT code, r²SCAN single point with density of states (8 atoms, 7×7×7 k-mesh, 13×13×13 k-mesh for the density of states, spin-polarised): 19 s on 16 vCPUs (AMD EPYC)."]}}